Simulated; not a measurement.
{"formula": "V5Sb4", "space_group": "I4/m", "property": "thermal expansion", "method": {"name": "the quasi-harmonic approximation to first order (Grüneisen's relation), by finite displacements in r²SCAN", "program": "The DFT code for the forces and stresses, with our own scripts for the phonons and their sums", "known_error": "In our test of r²SCAN on 24 metals, mostly elements, the mean coefficient near 300 K was typically 10% from the measured one, and nine in ten were within 27%, while along an axis r²SCAN and PBEsol differed by up to 7 × 10⁻⁶/K in seven metals, and by 17 in a layered one."}, "notes": ["The phonons are frozen waves at 3 special wavevectors, in supercells of up to 36 atoms, with the crystal pulled and pushed by up to 0.8%.", "The modes and the stiffness are kept as at 0 K, so above 300 K a real crystal's coefficient usually rises further than these do.", "The full quasi-harmonic approximation, which lets the crystal soften as it swells and here, as a simplification, takes each frequency as a straight line in the strain, is no surer than the first order.", "The listed modes are at the volume of 0 K, and their Grüneisen parameters are for pressure from all sides. A single mode's is less sure than a group's, above all at a low frequency.", "In a metal the axes are much less sure than their mean.", "Left out are defects, melting and other changes of phase, and any anharmonicity beyond the modes' shift with strain.", "The spins are held in their order of 0 K at every temperature, so the change of volume as that order is lost, as in Invar, is left out too, as is their heat capacity.", "Heat's excitation of an ion's low-lying d or f levels isn't calculated, so where such levels are unequally filled the axes can be far off.", "In our test of r²SCAN on magnetic metals, the mean coefficient was 1% too high for Fe, 18% too high for Co, 19% too low for Ni (against values from memory), and 2.4 times the measured one for Cr, which is near its Néel point.", "A mean coefficient is over the directions, and at one temperature unless a range is named. The bulk moduli are Reuss's bound. Those at 0 and 300 K are the static lattice's at those temperatures' volumes, so they have only the softening that comes from swelling. The modes are grouped by frequency, and their Grüneisen parameters are weighted by heat capacity. Those, the thermal pressures and any compliances are at the volume of 0 K with zero-point motion, and the mean coefficient is the thermal pressure over three times the modulus there.", "Wavevectors q are in the reciprocal axes of the conventional cell.", "The values leave out spin–orbit coupling.", "The remaining notes are on the crystal's structure and ground state.", "r²SCAN can give a metal moments that are too large, or that the real one lacks, and can choose the wrong order.", "r²SCAN's large moments on V made several metals' volumes over 5% too large in our tests."], "caution": "Some of these results are doubtful; see the notes after them.", "values": {"mean_linear_expansion_at_300_K_1e-6_per_K": 11.3, "expansion_by_axis_at_300_K_1e-6_per_K": {"a": 7.7, "b": 7.7, "c": 18.7}, "thermal_pressure_by_axis_at_300_K_MPa_per_K": {"a": 1.8, "b": 1.8, "c": 2.6}, "compliances_at_0_K_per_TPa": {"S11 + S12": 7.75, "S13": -2.4, "S33": 10.5}, "mean_linear_expansion_by_temperature_1e-6_per_K": {"100 K": 7.3, "200 K": 10.5, "300 K": 11.3, "400 K": 11.6, "500 K": 11.7, "700 K": 11.7, "1000 K": null, "1300 K": null}, "mean_linear_expansion_from_300_to_1000_K_1e-6_per_K": null, "fully_quasi_harmonic_expansion_at_300_K_1e-6_per_K": 11.6, "electrons_part_of_expansion_1e-6_per_K": -0.3, "mean_gruneisen_parameter_at_300_K": 1.08, "mean_frequency_by_third_of_the_modes_cm-1": {"lowest": 94, "middle": 170, "highest": 244}, "gruneisen_parameter_by_third_of_the_modes": {"lowest": 0.9, "middle": 1.3, "highest": 1.2}, "part_of_mean_expansion_by_third_of_the_modes_1e-6_per_K": {"lowest": 3.3, "middle": 4.4, "highest": 3.9}, "thermal_pressure_at_300_K_MPa_per_K": 2.1, "zero_point_swelling_percent_of_volume": 0.47, "volume_at_300_K_Å3_per_atom": 20.74, "density_at_300_K_g_per_cm3": 6.6, "static_bulk_modulus_GPa": 61, "bulk_modulus_at_0_K_GPa": 61, "bulk_modulus_at_300_K_GPa": 61, "heat_capacity_at_constant_pressure_at_300_K_J_per_K_mol_atoms": 24.0, "specific_heat_at_300_K_J_per_g_K": 0.291, "electrons_part_of_heat_capacity_J_per_K_mol_atoms": 0.3, "calculated_wavevectors": [{"at": "q = (1/2, 1/2, 0)", "percent_of_zone": 25.0, "modes_as_cm-1_and_gruneisen_parameter": [[37, 0.4], [42, 0.9], [59, 0.9], [79, 1.4], [82, 1.1], [97, 0.8], [101, 0.7], [113, 0.9], [116, 0.9], [118, 0.8], [132, 1.0], [133, 0.9], [140, 0.5], [179, 1.54], [183, 1.48], [190, 1.14], [202, 0.97], [205, 1.29], [209, 0.87], [221, 1.61], [222, 1.04], [223, 0.74], [231, 1.0], [256, 1.38], [269, 1.29], [276, 1.29], [279, 1.22]]}, {"at": "q = (1/2, 1/4, 1/4)", "percent_of_zone": 50.0, "modes_as_cm-1_and_gruneisen_parameter": [[65, 1.2], [75, 1.1], [84, 1.0], [87, 0.9], [98, 1.1], [101, 0.8], [102, 1.0], [109, 1.1], [125, 1.1], [128, 1.0], [132, 1.1], [135, 1.0], [144, 1.6], [180, 1.53], [190, 1.41], [201, 1.45], [209, 1.44], [210, 1.36], [221, 1.21], [223, 1.42], [227, 1.33], [231, 0.98], [233, 0.99], [246, 1.36], [264, 1.26], [268, 1.29], [280, 1.18]]}, {"at": "q = (1/2, 0, 1/2)", "percent_of_zone": 25.0, "modes_as_cm-1_and_gruneisen_parameter": [[85, 0.7], [86, 0.4], [86, 0.3], [99, 0.3], [114, 0.9], [120, 0.9], [121, 1.0], [123, 0.9], [125, 0.9], [130, 1.0], [134, 1.0], [147, 2.2], [150, 1.2], [192, 1.36], [197, 1.39], [203, 1.37], [213, 1.38], [218, 1.24], [222, 0.86], [225, 0.95], [230, 1.38], [239, 1.02], [239, 1.21], [241, 1.13], [259, 1.3], [260, 1.32], [278, 1.23]]}]}, "structure": {"cell": {"a": 10.223, "c": 3.531}, "sites": [["V", "2a", 0, 0, 0], ["V", "8h", 0.31, 0.3916, 0], ["Sb", "8h", 0.0695, 0.2779, 0]], "relaxed_in": "r²SCAN", "starting_structure": "a calculated one from the Materials Project"}, "ground_state": {"method": "r²SCAN", "program": "dft", "energy_above_hull_meV_per_atom": 65, "magnetic_order": "ferrimagnetic"}, "notes_on_the_results": {"notes": ["As a check, a set that samples the zone more coarsely (2 special wavevectors, in supercells of up to 18 atoms) gives a mean coefficient of 10.7 × 10⁻⁶/K and a mean Grüneisen parameter of 1.02, both at 300 K. Along an axis the two sets' coefficients differ by up to 1.6 × 10⁻⁶/K. Both sets were chosen by the learned potential PET-OMat, which gives 27.7 × 10⁻⁶/K for the mean coefficient at 300 K, on a structure that the potential relaxed and DFT didn't.", "By 1000 K its length along an axis has changed by over 1.7%, beyond which this first-order theory isn't trusted. At face value, and if the crystal stays solid, its mean coefficients in 10⁻⁶/K are 11.5 at 1000 K, 11.3 at 1300 K and an average of 11.6 from 300 to 1000 K, none of which is counted as a result.", "In the coarser set of wavevectors, the Grüneisen parameters of the groups of modes differ by up to 0.09, and their mean frequencies by up to 4%.", "No mode at these wavevectors has a negative Grüneisen parameter.", "In DFT the crystal has no imaginary mode at the wavevectors that were calculated for these numbers, near the volume that zero-point motion gives it. The electrons are smeared by 0.25 eV, which can hide an instability that comes from states near the Fermi level. The crystal is stable throughout the zone in the learned potential PET-OMat, on a structure that the potential relaxed and DFT didn't.", "A separate calculation of its harmonic spectrum, by frozen waves, found no imaginary mode at its own wavevectors.", "The remaining notes are on the crystal's structure and ground state.", "Against the structure on which the magnetic orders were first compared, the lowest one's relaxation strains the crystal by up to 2.4% and shifts atoms by up to 0.08 Å."]}, "run_times": {"this_property": ["The learned potential PET-OMat, relaxation, and quasi-harmonic phonons in supercells (9-atom unit cell): 82 s on 4 vCPUs (Intel Xeon).", "r²SCAN single point, 194 runs (spin-polarised): from 8 s (9 atoms, 324 k-points) to 3.5 min (36 atoms, 45 k-points) on 16 vCPUs, summing to 4.0 h.", "Together these used 65 vCPU-hours."]}}